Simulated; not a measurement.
{"formula": "PtAgAu6", "space_group": "P4/mmm", "property": "relaxed structure and formation energy", "method": {"name": "r²SCAN", "program": "dft", "known_error": "On alloys and other crystals with few anions or none in our tests, it missed measured formation enthalpies by 0.05 eV per atom and volumes by 1.5% on average. Its competing phases and elements may have used any of our builds. Put on one zero, their energies agreed within 0.13 meV per atom in nine of ten, but about one magnetic run in fifty ended in another state."}, "notes": ["A learned potential took the relaxation's first steps, and DFT finished it. No distortion of lower symmetry was looked for, except any that an order of spins or orbitals brings, so the crystal may be unstable against one.", "The values with spin–orbit coupling rest on a further run, with no atom moved. All the others leave it out.", "The hull is built from a list of measured and predicted phases of these elements, in the same method. Most of those were relaxed by a learned potential and then loosely by DFT, which in a few left the potential's cell as it was.", "In our tests the cohesive energies of 22 transition metals missed by 0.4 eV per atom on average, and a compound carries its elements' errors in proportion.", "The states at the Fermi level are averaged over about 0.1 eV.", "A label such as Au1 counts that element's sites, in the structure's order.", "The formation energy is relative to fcc Pt, fcc Ag and fcc Au.", "Our list of phases has no other structure of this formula, so none was compared."], "structure": {"cell": {"a": 5.758, "c": 4.142}, "sites": [["Pt", "1a", 0, 0, 0], ["Ag", "1c", 0.5, 0.5, 0], ["Au", "2f", 0, 0.5, 0], ["Au", "4k", 0.2486, 0.2486, 0.5]], "relaxed_in": "r²SCAN", "before_relaxation": {"source": "a calculated one from the Alexandria database", "space_group": "P4/mmm", "cell": {"a": 5.767, "c": 4.244}, "sites": [["Pt", "1a", 0, 0, 0], ["Ag", "1c", 0.5, 0.5, 0], ["Au", "2f", 0, 0.5, 0], ["Au", "4k", 0.2483, 0.2483, 0.5]]}}, "values": {"formation_energy_eV_per_atom": -0.021, "energy_above_hull_meV_per_atom": 10, "cohesive_energy_eV_per_atom": 3.66, "band_gap_eV": 0.0, "states_at_fermi_level_per_eV_per_atom": 0.26, "unenhanced_sommerfeld_coefficient_mJ_per_K2_per_mol_of_atoms": 0.62, "density_g_per_cm3": 17.95, "volume_Å3_per_atom": 17.17, "magnetic_order": "none", "formation_energy_with_spin_orbit_eV_per_atom": -0.019, "band_gap_with_spin_orbit_eV": 0.0, "states_at_fermi_level_with_spin_orbit_per_eV_per_atom": 0.29, "dimensions_of_bonding": 3, "is_polar": false, "nearest_neighbours_Å": {"Au–Au": 2.86, "Ag–Au": 2.88, "Pt–Au": 2.88}, "neighbours": {"Pt": "12 Au (4 at 2.88 and 8 at 2.90 Å) [cuboctahedron]", "Ag": "12 Au (4 at 2.88 and 8 at 2.91 Å) [cuboctahedron]", "Au1": "2 Pt at 2.88 Å, 2 Ag at 2.88 Å and 8 Au at 2.90 Å [cuboctahedron]", "Au2": "8 Au (2 at 2.86 and 6 at 2.90 Å), 2 Pt at 2.90 Å and 2 Ag at 2.91 Å [cuboctahedron]"}, "lowest_mixture_of_other_formulas": [{"formula": "AgAu8", "space_group": "I4/mmm", "share_of_atoms": 0.675, "formation_energy_eV_per_atom": -0.028, "structure_is_from": "Alexandria"}, {"formula": "AgAu3", "space_group": "Pm-3m", "share_of_atoms": 0.2, "formation_energy_eV_per_atom": -0.06, "structure_is_from": "the Materials Project"}, {"formula": "Pt", "share_of_atoms": 0.125}], "energy_above_that_mixture_meV_per_atom": 10}, "notes_on_the_results": {"notes": ["No lower state came from starting with parallel or opposed spins."]}, "run_times": {"relaxation_and_ground_state": ["The learned potential PET-MAD, first guess at the structure, which DFT may not use (8 atoms): 19 s on 4 vCPUs (Intel Xeon).", "r²SCAN single point, 11 runs: from 8 s (8 atoms, 216 k-points, light settings) to 26 s (16 atoms, 108 k-points, spin-polarised, light settings) on 4 vCPUs (AMD EPYC), summing to 2.8 min.", "r²SCAN single point (16 atoms, 160 k-points, spin-polarised, light settings): 19 s on 16 vCPUs (AMD EPYC).", "r²SCAN relaxation (8 atoms, 300 k-points, 5 steps): 22 s on 4 vCPUs (AMD EPYC).", "r²SCAN single point with band energies (8 atoms, 300 k-points, bands at 163 k-points): 24 s on 4 vCPUs (AMD EPYC).", "r²SCAN single point with density of states (8 atoms, 175 k-points, 1,400-point k-mesh for the density of states): 13 s on 4 vCPUs (AMD EPYC).", "r²SCAN+SOC single point with density of states (8 atoms, 175 k-points, 1,400-point k-mesh for the density of states): 17 s on 16 vCPUs (AMD EPYC).", "Together these used 26 vCPU-minutes."]}}